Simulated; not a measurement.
{"formula": "Ba8BiP4", "space_group": "F-43m", "property": "Bader charges", "method": {"name": "r²SCAN+rVV10, with Bader's analysis of the density", "program": "our DFT code", "known_error": "In our tests on over 100 crystals, our DFT code's and VASP's mean charges of an element differed by 0.01 e in the median, and by about 0.3 e at most, in perchlorates, where our DFT code's match a calculation with all the electrons."}, "notes": ["Sites are numbered by element in the order of the structure's list, and are given only where an element's atoms differ by 0.05 e or more.", "A Bader charge is not an oxidation state: in a salt it's usually smaller, and in an alloy it also counts how the atoms share the space.", "Our own script averages the atoms' charges, and gives any maximum of the density on a bond between two like atoms of a non-metal or metalloid to those atoms.", "The values leave out spin–orbit coupling.", "The remaining notes are on the crystal's structure and ground state.", "The ground state's two gaps alone don't show whether spin–orbit coupling has inverted the bands.", "Without spin–orbit coupling, the gap in r²SCAN+rVV10 of a compound of Pb, Bi or Po can be far wider than the real one, as it is in PbTe and Bi₂Te₃.", "r²SCAN+rVV10 can choose the wrong magnetic order, or give one to a crystal that really has none."], "caution": "The crystal's structure or ground state is in some doubt; see the notes after the results.", "values": {"mean_charges_e": {"Ba": 1.25, "Bi": -1.9, "P": -1.92}, "charges_of_unlike_sites_e": {"Ba1": 1.28, "Ba2": 1.22}, "mean_basin_volumes_Å3": {"Ba": 39.2, "Bi": 94.8, "P": 48.5}, "electrons_outside_the_atoms_per_formula_unit": 0.37}, "structure": {"cell": {"a": 13.562}, "sites": [["Ba", "16e", 0.1424, 0.1424, 0.1424], ["Ba", "16e", 0.6116, 0.6116, 0.6116], ["Bi", "4a", 0, 0, 0], ["P", "16e", 0.3784, 0.3784, 0.3784]], "relaxed_in": "r²SCAN+rVV10", "starting_structure": "a calculated one from the Alexandria database"}, "ground_state": {"method": "r²SCAN+rVV10", "program": "our DFT code", "energy_above_hull_meV_per_atom": 135, "magnetic_order": "ferromagnetic", "kind_of_order_is_decided_in_this_method": false}, "notes_on_the_results": {"notes": ["The density has maxima away from the nuclei, whose 0.37 electrons per formula unit belong to no atom.", "The basins leave out 3% of the cell, where the density is under 0.001 electrons per bohr³ or belongs to no atom.", "The remaining notes are on the crystal's structure and ground state.", "The magnetic order is undecided, since a rougher run with opposed spins, which are slight within the atomic spheres, ended near or below parallel spins and wasn't followed up."]}, "run_times": {"this_property": ["Our DFT code, r²SCAN+rVV10 single point with Bader charges (13 atoms, 4×4×4 k-mesh, spin-polarised): 3.3 min on 4 vCPUs (Intel Xeon)."]}}